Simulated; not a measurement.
{"formula": "La3N2", "space_group": "P-3m1", "property": "relaxed structure and formation energy", "method": {"name": "r²SCAN+rVV10", "program": "dft", "known_error": "On layered crystals in our tests, it missed measured formation enthalpies by 0.08 eV per atom and volumes by 1.9% on average. Its competing phases and elements may have used one too. Put on one zero, their energies agreed within 0.13 meV per atom in nine of ten, but about one magnetic run in fifty ended in another state."}, "notes": ["A learned potential took the relaxation's first steps, and DFT finished it. No distortion of lower symmetry was looked for, except any that an order of spins or orbitals brings, so the crystal may be unstable against one.", "The hull is built from a list of measured and predicted phases of these elements, in the same method. Most of those were relaxed by a learned potential and then loosely by DFT, which in a few left the potential's cell as it was.", "The states at the Fermi level are averaged over about 0.1 eV.", "A label such as La1 counts that element's sites, in the structure's order.", "The formation energy is relative to double hcp La and N₂ molecules.", "Our list of phases has no other structure of this formula, so none was compared."], "caution": "Some of these results are doubtful; see the notes after them.", "structure": {"cell": {"a": 3.715, "c": 9.617}, "sites": [["La", "1a", 0, 0, 0], ["La", "2d", "1/3", "2/3", 0.3018], ["N", "2d", "1/3", "2/3", 0.8284]], "relaxed_in": "r²SCAN+rVV10", "before_relaxation": {"source": "a calculated one from the Open Quantum Materials Database", "space_group": "P-3m1", "cell": {"a": 3.703, "c": 9.693}, "sites": [["La", "1a", 0, 0, 0], ["La", "2d", "1/3", "2/3", 0.2987], ["N", "2d", "1/3", "2/3", 0.8282]]}}, "values": {"formation_energy_eV_per_atom": -1.292, "energy_above_hull_meV_per_atom": 3, "cohesive_energy_eV_per_atom": 5.75, "band_gap_eV": 0.0, "states_at_fermi_level_per_eV_per_atom": 0.47, "unenhanced_sommerfeld_coefficient_mJ_per_K2_per_mol_of_atoms": 1.11, "density_g_per_cm3": 6.42, "volume_Å3_per_atom": 22.99, "magnetic_order": "ferromagnetic", "kind_of_order_is_decided_in_this_method": false, "net_moment_μB_per_formula_unit": 0.72, "dimensions_of_bonding": 2, "is_polar": false, "nearest_neighbours_Å": {"La–N": 2.48}, "neighbours": {"La1": "6 N at 2.71 Å and 12 La (6 at 3.61 and 6 at 3.71 Å) [LaN₆ octahedron, angles 87 to 93°]", "La2": "3 N at 2.48 Å and 9 La (3 at 3.61 and 6 at 3.71 Å)", "N": "6 La (3 at 2.48 and 3 at 2.71 Å)"}, "lowest_mixture_of_other_formulas": [{"formula": "La4N3", "space_group": "R-3m", "share_of_atoms": 0.933, "formation_energy_eV_per_atom": -1.388, "structure_is_from": "OQMD"}, {"formula": "La", "share_of_atoms": 0.067}], "energy_above_that_mixture_meV_per_atom": 3}, "notes_on_the_results": {"notes": ["Through its 6 N, La1 shares edges with 12 La, and corners with 6 La (La–N–La 173°). Through its 3 N, La2 shares edges with 3 La, and corners with 9 La (La–N–La 97 to 173°).", "The strongest bonds, judged by their lengths, form layers, and the shortest contact between those is La–La at 4.37 Å.", "The relaxed crystal is itself among the listed phases, one from OQMD.", "The magnetic order is undecided, since a rougher run with opposed spins, which are slight within the atomic spheres, ended near or below parallel spins and wasn't followed up. DFT often gives a metal weak moments that the real one lacks, so this one's may not be real."]}, "run_times": {"relaxation_and_ground_state": ["The learned potential PET-MAD, first guess at the structure, which DFT may not use (5 atoms): 10 s on 4 vCPUs (AMD EPYC).", "r²SCAN+rVV10 single point, 8 runs (5 atoms): from 8 s (72 k-points, spin-polarised) to 25 s (845 k-points, spin-polarised) on 4 vCPUs (AMD EPYC), summing to 1.7 min.", "r²SCAN+rVV10 single point, 4 runs (10 atoms, 200 k-points, spin-polarised, light settings): 9 to 14 s each on 16 vCPUs, summing to 45 s.", "r²SCAN+rVV10 relaxation (5 atoms, 400 k-points, spin-polarised, 6 steps): 13 s on 16 vCPUs (AMD EPYC).", "r²SCAN+rVV10 relaxation (5 atoms, 400 k-points, 5 steps): 16 s on 4 vCPUs (AMD EPYC).", "r²SCAN+rVV10 single point with band energies (5 atoms, 845 k-points, bands at 202 k-points, spin-polarised): 13 s on 16 vCPUs (AMD EPYC).", "Together these used 28 vCPU-minutes."]}}